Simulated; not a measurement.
{"formula": "MnB", "space_group": "Pnma", "property": "the formation energy and the cohesive energy", "method": {"name": "the RPA on formation and cohesion, starting from the crystal as relaxed in r²SCAN", "program": "VASP 6.6.1", "as_run": ["VASP calculated the energy by the RPA, with exact exchange, on r²SCAN's orbitals, for the structure that r²SCAN relaxed, and moved no atom."], "by_quantity": ["formation energy: RPA; from α-Mn", "cohesive energy: RPA"], "in_general": "Exact exchange plus correlation in the random-phase approximation (RPA), on r²SCAN's orbitals, for the relaxed crystal, its elements and most free atoms, without vibrations. It takes metals and magnets. In our tests it missed 41 measured formation enthalpies by 0.05 eV per atom on average, and r²SCAN by 0.07. Twelve light insulators' cohesive energies were 0.1 to 0.4 eV per atom below the measurements in Goldzak et al. (2022). VASP gives the exchange and correlation energies. In a second check, our DFT code repeats them for the crystal and most elements, but no free atom. Our own scripts combine and extrapolate runs with several cutoffs, k-meshes, boxes and frozen cores.", "caveats": ["In our two tests on magnetic alloys the RPA was no surer than r²SCAN: both came within 0.02 eV per atom of CoPt's measured formation enthalpy, and bound FePt about 0.1 too strongly.", "The error is judged from the changes with the k-mesh and from tests against a second program. The cohesive energy's error also has an allowance for the free atoms, which is largest, and partly a guess, for an open d shell. Both errors leave out the RPA's own error.", "The RPA's orbitals, r²SCAN's and not PBEsol's, were chosen here partly because they matched measured energies and volumes slightly better, in tests that may have included this crystal."]}, "notes": ["VASP calculated the energy by the RPA, with exact exchange, on r²SCAN's orbitals, for the structure that r²SCAN relaxed, and moved no atom.", "In our two tests on magnetic alloys the RPA was no surer than r²SCAN: both came within 0.02 eV per atom of CoPt's measured formation enthalpy, and bound FePt about 0.1 too strongly.", "Each code has its own such shift, which cancels in a formation energy as far as the atoms keep their elements' moments.", "The error is judged from the changes with the k-mesh and from tests against a second program. The cohesive energy's error also has an allowance for the free atoms, which is largest, and partly a guess, for an open d shell. Both errors leave out the RPA's own error. The calculations went as far as 60 k-points for MnB, with reduced cutoffs on the finest mesh."], "structure": {"cell": {"a": 5.482, "b": 2.957, "c": 4.107}, "sites": [["Mn", "4c", 0.1748, 0.25, 0.1225], ["B", "4c", 0.0339, 0.25, 0.6161]], "relaxed_in": "r²SCAN", "starting_structure": "a measured one from the Crystallography Open Database"}, "values": {"formation_energy_by_the_RPA_in_eV_per_atom": "-0.44 (from α-Mn)", "cohesive_energy_by_the_RPA_in_eV_per_atom": 4.47}, "notes_on_the_results": {"notes": ["Formation energy by the RPA: −0.44 ± 0.05 eV per atom, from α-Mn (space group I-43m) and α-rhombohedral B (space group R-3m), whose energies were found beforehand. That form of Mn is over our size limit for this set-up of the RPA, so its energy is taken as that of antiferromagnetic γ-Mn (space group I4/mmm), less the 64 meV per atom by which PBE puts that above it. r²SCAN makes the moments of metallic Mn too large, so the magnetic part of its energy is the RPA's on PBEsol's orbitals, which in VASP lowers the metal's energy by 0.03 eV for each Mn atom. Solid B is as r²SCAN+rVV10 relaxed it, and Mn as PBE did.", "r²SCAN itself gives a formation energy of −0.468 eV per atom, from antiferromagnetic δ-Mn (space group Im-3m, lower in r²SCAN than its usual form). From the RPA's forms of the elements it would give about −0.52.", "Cohesive energy by the RPA: 4.47 ± 0.08 eV per atom, from free atoms, without zero-point motion. For comparison, it gives 2.46 for α-Mn and 5.59 for α-rhombohedral B, in eV per atom.", "r²SCAN itself gives a cohesive energy of 5.18 eV per atom.", "MnB was run with spin, in the magnetic order that it was relaxed in, and r²SCAN's orbitals give it up to 2.2 μB on an atom.", "The energy of MnB is lowered by an estimated 0.01 eV per atom, in step with its pure elements' when their magnetism is taken from PBEsol's orbitals, which give truer moments."], "on_the_method": {"uncertainty_of_the_calculation": {"formation energy": "0.05 eV per atom", "cohesive energy": "0.08 eV per atom"}}}, "run_times": {"this_calculation": ["Choice of k-meshes: 1 s on 4 vCPUs (Intel Xeon).", "VASP, r²SCAN ground state, 2 runs (8 atoms, spin-polarised): 32 s (12 k-points) and 22 min (3,456 k-points) on 16 vCPUs (AMD EPYC).", "VASP, RPA@r²SCAN total energy with its ground state (8 atoms, 12 k-points, 460 eV cutoff, all bands, 307 eV response cutoff, spin-polarised): 20 min on 32 vCPUs (AMD EPYC).", "VASP, RPA@r²SCAN total energy at reduced cutoffs with its ground state, 2 runs (8 atoms, 380 eV cutoff, bands to 220 eV, 150 eV response cutoff, spin-polarised): 3.4 min (12 k-points) and 7.4 min (24 k-points) on 16 vCPUs (AMD EPYC).", "VASP, RPA@r²SCAN total energy at reduced cutoffs with its ground state (8 atoms, 60 k-points, 380 eV cutoff, bands to 220 eV, 150 eV response cutoff, spin-polarised): 16 min on 32 vCPUs (Intel Xeon).", "Together these used 28 vCPU-hours."]}}